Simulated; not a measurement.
{"formula": "La2PdPt4Sb3", "space_group": "P-4m2", "property": "Bader charges", "method": {"name": "r²SCAN, with Bader's analysis of the density", "program": "our DFT code", "known_error": "In our tests on over 100 crystals, our DFT code's and VASP's mean charges of an element differed by 0.01 e in the median, and by about 0.3 e at most, in perchlorates, where our DFT code's match a calculation with all the electrons."}, "notes": ["Sites are numbered by element in the order of the structure's list, and are given only where an element's atoms differ by 0.05 e or more.", "A Bader charge is not an oxidation state: in a salt it's usually smaller, and in an alloy it also counts how the atoms share the space.", "Our own script averages the atoms' charges, and gives any maximum of the density on a bond between two like atoms of a non-metal or metalloid to those atoms.", "Electrons between the atoms, as in an electride, count as an atom's unless the density has a maximum there.", "The values leave out spin–orbit coupling."], "values": {"mean_charges_e": {"La": 1.68, "Pd": -0.3, "Pt": -1.02, "Sb": 0.34}, "charges_of_unlike_sites_e": {"Pt1": -0.95, "Pt2": -0.95, "Pt3": -1.1, "Sb1": 0.27, "Sb2": 0.38}, "mean_basin_volumes_Å3": {"La": 22.3, "Pd": 18.9, "Pt": 23.6, "Sb": 20.8}}, "structure": {"cell": {"a": 4.553, "c": 10.634}, "sites": [["La", "2g", 0, 0.5, 0.2459], ["Pd", "1a", 0, 0, 0], ["Pt", "1c", 0.5, 0.5, 0.5], ["Pt", "1d", 0, 0, 0.5], ["Pt", "2g", 0, 0.5, 0.8698], ["Sb", "1b", 0.5, 0.5, 0], ["Sb", "2g", 0, 0.5, 0.6295]], "relaxed_in": "r²SCAN", "starting_structure": "a calculated one from the Alexandria database"}, "ground_state": {"method": "r²SCAN", "program": "our DFT code", "energy_above_hull_meV_per_atom": 40, "magnetic_order": "none"}, "run_times": {"this_property": ["Our DFT code, r²SCAN single point with Bader charges (10 atoms, 384 k-points): 48 s on 4 vCPUs (AMD EPYC)."]}}